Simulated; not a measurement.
{"formula": "HfTiCu2Sn4", "space_group": "P4mm", "property": "surface energy and work function", "of": {"face": "(0 0 1)", "terminations": ["Ti, with Sn at 0.63 Å beneath it as cut", "2 Sn, with Hf at 2.32 Å beneath it as cut"]}, "method": {"name": "r²SCAN on a slab", "program": "dft", "known_error": "In our r²SCAN tests, work functions were 0.2 eV too low on average and up to 0.7 (37 faces of 16 crystals), and five elements' mean surface energies within 21% of measurement; compounds' are untested."}, "notes": ["The surface stress is rough: in our test on one face of a metal, it went from 0.8 to 1.9 N/m with the mesh and the thickness.", "The cut breaks 23.6 Sn–Sn (3.50 Å) and 23.6 Ti–Sn (3.02 Å) bonds per nm², for the two new faces together.", "The slab's two sides differ, so its energy and stress are their means, and any pair of numbers is in the order of the terminations.", "The slab is bare and stoichiometric. A learned potential (PET-OMat) chose its cut and starting positions, from which r²SCAN relaxed it, with its middle held. A reconstruction may have been missed, and no other thickness was tried.", "The values leave out spin–orbit coupling.", "The remaining notes are on the crystal's structure and ground state.", "r²SCAN puts grey tin, the reference for Sn, about 0.1 eV per atom too far below white tin, the metal (against the real difference in Mehl et al., arXiv:2010.07168). So a metal's formation energy can be about 0.1 eV too high for each Sn atom, as our fit to measured intermetallics also finds, with a wide scatter. That changes its energy above the hull only where elemental Sn is a competing phase."], "structure": {"cell": {"a": 4.121, "c": 9.041}, "sites": [["Hf", "1a", 0, 0, 0], ["Ti", "1b", 0.5, 0.5, 0.5007], ["Cu", "2c", 0.5, 0, 0.7468], ["Sn", "1a", 0, 0, 0.5701], ["Sn", "1b", 0.5, 0.5, 0.9245], ["Sn", "2c", 0.5, 0, 0.2569]], "relaxed_in": "r²SCAN", "starting_structure": "a calculated one from the Open Quantum Materials Database", "slab": {"atoms": 16, "thickness_A": 18.1, "surface_cell": {"a": 4.12, "b": 4.12, "gamma": 90.0}}}, "values": {"mean_surface_energy_J_per_m2": 0.97, "work_function_eV": [3.85, 4.69], "mean_tensile_surface_stress_averaged_over_directions_N_per_m": 0.6, "outer_atoms_move_out_from_slab_middle_A": [{"Ti": -0.47}, {"Sn": 0.0}]}, "ground_state": {"method": "r²SCAN", "program": "dft", "energy_above_hull_meV_per_atom": 51, "magnetic_order": "none"}, "run_times": {"this_property": ["The learned potential PET-OMat, first guess at the structure, which DFT may not use (8 atoms): 13 s on 4 vCPUs (AMD EPYC).", "The learned potential PET-OMat, screening and relaxations of candidate slabs, 3 runs (at most 112 atoms): from 23 s (1 face) to 3.3 min (12 faces) on 16 vCPUs, summing to 4.3 min.", "r²SCAN relaxation in a fixed cell, 4 runs (cell with vacuum): from 37 s (16 atoms, 81 k-points, 4 steps) to 53 min (48 atoms, 20 k-points, 13 steps) on 16 vCPUs, summing to 73 min.", "r²SCAN single point, 5 runs: from 24 s (16 atoms, 196 k-points, cell with vacuum) to 5.1 min (48 atoms, 42 k-points, cell with vacuum) on 16 vCPUs, summing to 11 min.", "r²SCAN single point, 3 runs (8 atoms): from 61 s (1,568 k-points) to 2.7 min (1,512 k-points) on 4 vCPUs (AMD EPYC), summing to 5.2 min.", "Together these used 24 vCPU-hours.", "These runs were for 4 cuts of its faces together."]}}